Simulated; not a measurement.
{"formula": "Sr2Au4Zn3In", "space_group": "P-4m2", "property": "orbital make-up of the electronic states", "method": {"name": "r²SCAN, with Löwdin's projections of the states", "program": "our DFT code", "known_error": "In our tests on 61 crystals, our DFT code and VASP agreed within 0.05 eV on a centre and 1 point on a share nine times in ten, but another choice of orbitals often changes a share by 10 to 60% of itself, and typically moves a centre by 0.1 eV, or by 0.3 for an early metal's d and 0.7 for a metal's p."}, "notes": ["Our DFT code projects the states on free atoms' orbitals, made orthogonal by Löwdin's method, and our own script averages over energy, so counts and shares are approximate.", "A shell's centre is the mean energy of the middle 80% of its filled states, over all its element's atoms, and its marks are the means around their 10% and 90% points. Its count includes its share of the bonds, so a formally empty shell has one too.", "In our tests against measurement (in arXiv:1505.05245 and arXiv:2007.11150), r²SCAN put the d states of Zn and Cd 1.6 to 3.2 eV too high.", "Energies are from the Fermi level, and states are counted down to −12 eV, or −17 for Zn 3d, In 5s and In 5p. A shell may have gaps between its marks, so its centre is a mean and needn't be a level. Weight in a distant band can pull a mark far out, and the centre too.", "Densities of states are of both spins, and are converged to about 5%, except beside narrow peaks and in dips. Those at the Fermi level are averaged over about 0.1 eV, so beside a steep edge they take in its tail.", "The empty d shell of Sr is projected on for the shares, and not for the counts.", "The d shell of Sr is wide enough to take in part of the neighbours' states, so its weight at the Fermi level can be too high.", "These states are calculated without spin–orbit coupling, which would split Au 5d and In 5p."], "caution": "Some of these results are doubtful; see the notes after them.", "values": {"filled_shells": {"Au 5d": {"electrons_per_atom": 9.8, "centre_eV": -4.8, "lower_mark_eV": -6.2, "upper_mark_eV": -3.9}, "Zn 3d": {"electrons_per_atom": 10.0, "centre_eV": -7.48, "lower_mark_eV": -7.7, "upper_mark_eV": -6.7}, "In 5s": {"electrons_per_atom": 1.6, "centre_eV": -5.56, "lower_mark_eV": -8.3, "upper_mark_eV": -1.6}, "In 5p": {"electrons_per_atom": 2.8, "centre_eV": -2.78, "lower_mark_eV": -6.4, "upper_mark_eV": -0.3}}, "states_at_the_fermi_level_per_eV_per_atom": 0.4, "mean_states_per_eV_per_atom_in_ranges_from_the_fermi_level": {"−1.5 to 0 eV": 0.33, "−0.3 to 0 eV": 0.4, "0 to 0.3 eV": 0.39, "0 to 1.5 eV": 0.41}, "shares_at_the_fermi_level_percent": {"Sr 4d": 26, "In 5p": 20, "Au 5d": 6, "In 5s": 1, "the rest": 47}, "states_at_the_fermi_level_per_eV_per_atom_of_its_element": {"Sr 4d": 0.52, "Au 5d": 0.061, "Zn 3d": 0.005, "In 5s": 0.043, "In 5p": 0.79}}, "structure": {"cell": {"a": 4.586, "c": 10.545}, "sites": [["Sr", "2g", 0, 0.5, 0.2368], ["Au", "1a", 0, 0, 0], ["Au", "1b", 0.5, 0.5, 0], ["Au", "2g", 0, 0.5, 0.6422], ["Zn", "1c", 0.5, 0.5, 0.5], ["Zn", "2g", 0, 0.5, 0.883], ["In", "1d", 0, 0, 0.5]], "relaxed_in": "r²SCAN", "starting_structure": "a calculated one from the Alexandria database"}, "ground_state": {"method": "r²SCAN", "program": "our DFT code", "energy_above_hull_meV_per_atom": 12, "magnetic_order": "none"}, "notes_on_the_results": {"notes": ["Within 1.5 eV of the Fermi level the density of states, per eV and atom and averaged over about 0.1 eV, is highest (0.48) at +0.50 eV. Within 1.5 eV of the Fermi level it is lowest (0.22) at −1.30 eV.", "The rest of the states lies in shells that aren't named, such as most elements' outer s, or in no orbital, as between the atoms. At the Fermi level it is so large that the named shells are a poor description. Most metals' empty p shells aren't projected on, so their neighbours' counts and shares take in part of that weight."]}, "run_times": {"this_property": ["Our DFT code, r²SCAN single point with density of states, 2 runs (10 atoms, 256 k-points, 1,372-point k-mesh for the density of states): 37 to 38 s each on 16 vCPUs (AMD EPYC).", "Of these, the runs added for the analysis of the shells (methods run: r²SCAN) used 9.9 vCPU-minutes.", "Of these, the runs added for the analysis of the Fermi level (methods run: r²SCAN) used 10 vCPU-minutes.", "A calculation may also rest on runs that weren't added for it."]}}